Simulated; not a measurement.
{"formula": "Rb2CuF5", "space_group": "P4/mmm", "property": "electric field gradients and quadrupole couplings", "method": {"name": "r²SCAN", "program": "dft", "known_error": "In our tests on 74 crystals, none a known magnet or with a U, 83 quadrupole couplings lay typically 10% from the measured ones, but small ones can be far off, and in four salts with nearly degenerate d orbitals Fe's Mössbauer splittings were mostly 1.6 to 3 times too large."}, "notes": ["The gradients are for atoms at rest. Vzz is the tensor's principal value of largest size. A coupling is the size of eQVzz/h, for the isotope's tabulated quadrupole moment Q (Stone, IAEA, INDC(NDS)-0833, 2021). A site's number counts its element's sites in the structure's order.", "The gradients are those of the magnetic state, whose order, uneven filling of the orbitals or slight distortion can give a site a gradient or an asymmetry that the structure's symmetry forbids. Where it makes a site's atoms differ, the largest is given. An NQR line leaves out the hyperfine field of that order, which would split it.", "The remaining notes are on the crystal's structure and ground state.", "r²SCAN can choose the wrong magnetic order, or give one to a crystal that really has none."], "caution": "The crystal's structure or ground state is in some doubt; see the notes after the results.", "values": {"sites": {"Rb": {"Vzz_1e21_V_per_m2": 4.11, "asymmetry": 0.2, "isotope": "87Rb", "quadrupole_coupling_size_MHz": 13.3, "highest_NQR_line_MHz": 6.68}, "Cu": {"Vzz_1e21_V_per_m2": 8.56, "asymmetry": 0.0, "Vzz_axis": "along c (towards a neighbouring F)", "isotope": "63Cu", "quadrupole_coupling_size_MHz": 45.5, "highest_NQR_line_MHz": 22.8}, "F1": {"Vzz_1e21_V_per_m2": 20.7, "asymmetry": 0.0}, "F2": {"Vzz_1e21_V_per_m2": 13.5, "asymmetry": 0.04}}}, "structure": {"cell": {"a": 6.173, "c": 3.838}, "sites": [["Rb", "2e", 0, 0.5, 0.5], ["Cu", "1a", 0, 0, 0], ["F", "1b", 0, 0, 0.5], ["F", "4j", 0.215, 0.215, 0]], "relaxed_in": "r²SCAN", "starting_structure": "a calculated one, made by putting other elements into a structure from the Materials Project or the Crystallography Open Database and relaxing it with the learned potential PET-OMat"}, "ground_state": {"method": "r²SCAN", "program": "dft", "energy_above_hull_meV_per_atom": 0, "magnetic_order": "antiferromagnetic"}, "notes_on_the_results": {"notes": ["By Löwdin's projections, Cu's d orbitals hold 8.80 electrons, and dxy + dx²−y² − (dxz + dyz)/2 − dz² is +0.07, with z along the axis of Vzz. These counts move charge from anions to cations, so they compare only between sites with like neighbours, and to about 0.03 electron. A positive imbalance makes Vzz more positive, but uneven p orbitals, which aren't counted, often outweigh it.", "The remaining notes are on the crystal's structure and ground state.", "Without a U, the gap in r²SCAN of a compound with moments on an open d shell can be several times too narrow."]}, "run_times": {"this_property": ["r²SCAN single point with electric field gradients (16 atoms, 5×5×5 k-mesh, spin-polarised): 52 s on 4 vCPUs (Intel Xeon).", "r²SCAN single point (16 atoms, 5×5×5 k-mesh, spin-polarised): 59 s on 4 vCPUs (Intel Xeon).", "Together these used 7.4 vCPU-minutes."]}}